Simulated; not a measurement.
{"formula": "Sr2Pd4Zn3Ga", "space_group": "P-4m2", "property": "orbital make-up of the electronic states", "method": {"name": "r²SCAN, with Löwdin's projections of the states", "program": "our DFT code", "known_error": "In our tests on 61 crystals, our DFT code and VASP agreed within 0.05 eV on a centre and 1 point on a share nine times in ten, but another choice of orbitals often changes a share by 10 to 60% of itself, and typically moves a centre by 0.1 eV, or by 0.3 for an early metal's d and 0.7 for a metal's p."}, "notes": ["Our DFT code projects the states on free atoms' orbitals, made orthogonal by Löwdin's method, and our own script averages over energy, so counts and shares are approximate.", "A shell's centre is the mean energy of the middle 80% of its filled states, over all its element's atoms, and its marks are the means around their 10% and 90% points. Its count includes its share of the bonds, so a formally empty shell has one too.", "In our tests against measurement (in arXiv:1505.05245 and arXiv:2007.11150), r²SCAN put the d states of Zn and Cd 1.6 to 3.2 eV too high.", "Energies are from the Fermi level, and states are counted down to −12 eV, or −17 for Zn 3d, Ga 4s and Ga 4p. A shell may have gaps between its marks, so its centre is a mean and needn't be a level. Weight in a distant band can pull a mark far out, and the centre too.", "Densities of states are of both spins, and are converged to about 5%, except beside narrow peaks and in dips. Those at the Fermi level are averaged over about 0.1 eV, so beside a steep edge they take in its tail.", "The rest of the states lies in shells that aren't named, such as most elements' outer s, or in no orbital, as between the atoms. Most metals' empty p shells aren't projected on, so their neighbours' counts and shares take in part of that weight.", "The empty d shell of Sr is projected on for the shares, and not for the counts.", "The d shell of Sr is wide enough to take in part of the neighbours' states, so its weight at the Fermi level can be too high."], "values": {"filled_shells": {"Pd 4d": {"electrons_per_atom": 9.6, "centre_eV": -3.18, "lower_mark_eV": -4.6, "upper_mark_eV": -2.2}, "Zn 3d": {"electrons_per_atom": 10.0, "centre_eV": -7.34, "lower_mark_eV": -7.5, "upper_mark_eV": -7.1}, "Ga 4s": {"electrons_per_atom": 1.5, "centre_eV": -6.28, "lower_mark_eV": -8.3, "upper_mark_eV": -1.3}, "Ga 4p": {"electrons_per_atom": 2.5, "centre_eV": -2.86, "lower_mark_eV": -5.8, "upper_mark_eV": -0.4}}, "states_at_the_fermi_level_per_eV_per_atom": 0.41, "mean_states_per_eV_per_atom_in_ranges_from_the_fermi_level": {"−1.5 to 0 eV": 0.31, "−0.3 to 0 eV": 0.34, "0 to 0.3 eV": 0.41, "0 to 1.5 eV": 0.48}, "shares_at_the_fermi_level_percent": {"Sr 4d": 23, "Ga 4p": 20, "Pd 4d": 16, "Ga 4s": 1, "the rest": 39}, "states_at_the_fermi_level_per_eV_per_atom_of_its_element": {"Sr 4d": 0.47, "Pd 4d": 0.17, "Zn 3d": 0.007, "Ga 4s": 0.061, "Ga 4p": 0.82}}, "structure": {"cell": {"a": 4.356, "c": 10.369}, "sites": [["Sr", "2g", 0, 0.5, 0.2435], ["Pd", "1a", 0, 0, 0], ["Pd", "1b", 0.5, 0.5, 0], ["Pd", "2g", 0, 0.5, 0.626], ["Zn", "1c", 0.5, 0.5, 0.5], ["Zn", "2g", 0, 0.5, 0.872], ["Ga", "1d", 0, 0, 0.5]], "relaxed_in": "r²SCAN", "starting_structure": "a calculated one from the Alexandria database"}, "ground_state": {"method": "r²SCAN", "program": "our DFT code", "energy_above_hull_meV_per_atom": 26, "magnetic_order": "none"}, "notes_on_the_results": {"notes": ["Within 1.5 eV of the Fermi level the density of states, per eV and atom and averaged over about 0.1 eV, is highest (0.53) at +0.80 eV. Within 1.5 eV of the Fermi level it is lowest (0.23) at −1.15 eV."]}, "run_times": {"this_property": ["Our DFT code, r²SCAN single point with density of states, 2 runs (10 atoms, 256 k-points, 1,575-point k-mesh for the density of states): 32 to 35 s each on 16 vCPUs (AMD EPYC).", "Of these, the runs added for the analysis of the shells (methods run: r²SCAN) used 8.5 vCPU-minutes.", "Of these, the runs added for the analysis of the Fermi level (methods run: r²SCAN) used 9.3 vCPU-minutes.", "A calculation may also rest on runs that weren't added for it."]}}